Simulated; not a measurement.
{"formula": "RbK2Gd(PO4)2", "space_group": "P-3m1", "property": "lattice thermal conductivity", "of": {"temperature_K": 300}, "method": {"name": "harmonic phonons by finite displacements in r²SCAN", "program": "Our DFT code for the forces and phonopy 4.13 for the interpolation, with our own scripts for the force constants and sums", "known_error": "In our tests of r²SCAN, 11 of 136 crystals with a measured structure had an imaginary mode, and in 7 crystals whose lowest mode was at 20i to 73i cm⁻¹, VASP's lay within 9 cm⁻¹ of it."}, "notes": ["The remaining notes are on the crystal's structure and ground state.", "The gap in r²SCAN is typically 20 to 30% too narrow, by our tests.", "r²SCAN can choose the wrong magnetic order, or give one to a crystal that really has none."], "caution": "Some of these results are doubtful; see the notes after them.", "structure": {"cell": {"a": 5.707, "c": 7.738}, "sites": [["Rb", "1a", 0, 0, 0], ["K", "2d", "1/3", "2/3", 0.2715], ["Gd", "1b", 0, 0, 0.5], ["P", "2d", "1/3", "2/3", 0.7452], ["O", "2d", "1/3", "2/3", 0.9397], ["O", "6i", 0.1866, 0.8134, 0.6722]], "relaxed_in": "r²SCAN", "starting_structure": "a calculated one from the Open Quantum Materials Database"}, "values": {"conductivity_W_per_m_K": null}, "ground_state": {"method": "r²SCAN", "program": "our DFT code", "energy_above_hull_meV_per_atom": 11, "magnetic_order": "ferromagnetic", "kind_of_order_is_decided_in_this_method": false}, "notes_on_the_results": {"notes": ["No conductivity was calculated, since the Boltzmann equation needs every phonon to be real.", "There are imaginary modes at 1 of the 4 wavevectors that were calculated. The lowest calculated mode is 48i cm⁻¹ at A. It has 74% of its kinetic energy on O and 17% on Rb. O moves furthest. So the crystal would distort at 0 K, unless zero-point motion prevents it. Heat can make such a structure stable, which harmonic phonons can't show.", "The remaining notes are on the crystal's structure and ground state.", "The magnetic order is undecided, since the lowest states are too close to rank with confidence."]}, "run_times": {"this_property": ["Our DFT code, r²SCAN single point (14 atoms, 4×4×4 k-mesh, spin-polarised): 16 s on 4 vCPUs (AMD EPYC).", "Our DFT code, r²SCAN single point, 48 runs (spin-polarised): from 7 s (14 atoms, 4×4×4 k-mesh) to 64 s (28 atoms, 32 k-points) on 16 vCPUs, summing to 21 min.", "Our DFT code, PBEsol single point, 2 runs (14 atoms, spin-polarised): 10 s (48 k-points) and 24 s (240 k-points) on 4 vCPUs (Intel Xeon).", "Our DFT code, PBEsol relaxation (14 atoms, 48 k-points, spin-polarised, 6 steps): 18 s on 4 vCPUs (Intel Xeon).", "Our DFT code, PBEsol single point with band energies (14 atoms, 240 k-points, bands at 40 k-points, spin-polarised): 7 s on 16 vCPUs (AMD EPYC).", "Our DFT code, PBEsol single point with band energies (14 atoms, 240 k-points, bands at 7 k-points, spin-polarised): 21 s on 4 vCPUs (Intel Xeon).", "Our DFT code, PBEsol DFPT permittivity and Born charges with their ground state (14 atoms, 48 k-points, further k-points of its own for the field's response, spin-polarised): 24 s on 16 vCPUs (Intel Xeon).", "phonopy, phonon spectrum and thermal properties from given force constants (14 atoms): 3 s on 4 vCPUs (AMD EPYC).", "phonopy, phonon density of states from given force constants (14 atoms): 3 s on 4 vCPUs (AMD EPYC).", "Together these used 5.9 vCPU-hours."]}}